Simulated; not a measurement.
{"formula": "LaIn3", "space_group": "Pm-3m", "property": "relaxed structure and ground state", "method": {"name": "r²SCANh", "program": "dft", "in_general": "The crystal is relaxed with density functional theory in a plane-wave PAW code, using r²SCANh, a hybrid of r²SCAN with a tenth of exact exchange, with spin. DFT starts from a learned potential's guess (PET-MAD or PET-OMat) where that lies near the starting structure, and from the starting structure too where the guess goes far. A few collinear magnetic orders are tried wherever a moment survives, and the relaxation keeps the starting symmetry unless such an order lowers it. All this is at 0 K, for perfectly ordered crystals, without zero-point energy, spin–orbit coupling, a Hubbard U or long-range dispersion forces. Here r²SCAN relaxes each crystal first and searches its magnetic orders. r²SCANh then relaxes it again on a coarser k-mesh, and its energy is corrected to the usual mesh by the change that r²SCAN shows between the two. That leaves an error of about 2 meV per atom in an insulator, and up to 20 in a metal. Where both functionals give a crystal no moments and a gap of over 0.15 eV, and r²SCAN shows that the coarser mesh displaces its structure, that is corrected in the same way."}, "notes": ["r²SCANh began from r²SCAN's result, and ran on a coarser k-mesh. Its energy is corrected to the usual mesh by the change that r²SCAN shows between the two, which in a metal leaves it uncertain by 5 to 20 meV per atom."], "values": {"volume_Å3_per_atom": 26.97, "density_g_per_cm3": 7.44, "formation_energy_eV_per_atom": -0.624, "band_gap_eV": 0.0, "magnetic_order": "none"}, "structure": {"cell": {"a": 4.76}, "sites": [["La", "1a", 0, 0, 0], ["In", "3c", 0, 0.5, 0.5]], "relaxed_in": "r²SCANh", "starting_structure": "a calculated one from the Materials Project", "before_relaxation": {"space_group": "Pm-3m", "cell": {"a": 4.774}, "sites": [["La", "1a", 0, 0, 0], ["In", "3c", 0, 0.5, 0.5]]}}, "notes_on_the_results": {"notes": ["Relaxed LaIn₃: space group Pm-3m, 4 atoms in the primitive cell, 26.97 Å³ per atom, 7.44 g/cm³", "Neighbours: La has 12 In at 3.37 Å [cuboctahedron]. In has 4 La at 3.37 Å and 8 In at 3.37 Å [cuboctahedron].", "Formation energy: −0.624 eV per atom, from double hcp La (space group P6_3/mmc) and tetragonal In (space group I4/mmm).", "Magnetism: no moments. No lower state with moments came from a search in r²SCAN.", "r²SCAN had relaxed the crystal to 27.08 Å³ per atom.", "Band gap (r²SCANh): none, so it is a metal."]}, "run_times": {"this_calculation": ["r²SCAN single point, 10 runs: from 3 s (4 atoms, 500 k-points, light settings) to 11 s (8 atoms, 250 k-points, spin-polarised, light settings) on 4 vCPUs, summing to 59 s.", "r²SCAN relaxation, 2 runs (4 atoms, 4 steps): 5 s (500 k-points) and 14 s (2,048 k-points) on 4 vCPUs.", "r²SCANh relaxation (4 atoms, 256 k-points, 3 steps): 34 s on 16 vCPUs (AMD EPYC).", "Together these used 14 vCPU-minutes."]}}